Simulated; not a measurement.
{"formula": "Ba2Ag2NpS5", "space_group": "C2/m", "property": "electric field gradients and quadrupole couplings", "method": {"name": "r²SCAN+rVV10", "program": "dft", "known_error": "In our tests on 74 crystals, none a known magnet or with a U, 83 quadrupole couplings lay typically 10% from the measured ones, but small ones can be far off, and in four salts with nearly degenerate d orbitals Fe's Mössbauer splittings were mostly 1.6 to 3 times too large."}, "notes": ["The gradients are for atoms at rest. Vzz is the tensor's principal value of largest size. A coupling is the size of eQVzz/h, for the isotope's tabulated quadrupole moment Q (Stone, IAEA, INDC(NDS)-0833, 2021). A site's number counts its element's sites in the structure's order.", "Spin–orbit coupling is left out, which can move the gradients at and beside Np. In our tests it moved some heavy elements' by next to nothing, and Bi's in Bi₂Se₃ by over half.", "The gradients are those of the magnetic state, whose order, uneven filling of the orbitals or slight distortion can give a site a gradient or an asymmetry that the structure's symmetry forbids. Where it makes a site's atoms differ, the largest is given. An NQR line leaves out the hyperfine field of that order, which would split it.", "The remaining notes are on the crystal's structure and ground state.", "A partly filled 5f shell has several states in r²SCAN, and a calculation can end in one that is up to 0.1 eV per atom above the lowest, with another gap and another ranking of the magnetic orders.", "The ground state's moments on neptunium are the spins alone, without the orbital moments that spin–orbit coupling brings. The real moments on neptunium, and their order, may be quite different, or they may vanish.", "r²SCAN puts the filled 5f levels of neptunium too high and the empty ones too low, so the real gap may be much wider than r²SCAN's.", "r²SCAN+rVV10 can choose the wrong magnetic order, or give one to a crystal that really has none."], "caution": "Some of these results are doubtful; see the notes after them.", "values": {"sites": {"Ag": {"Vzz_1e21_V_per_m2": 6.79, "asymmetry": 0.28}, "Ba": {"Vzz_1e21_V_per_m2": 7.51, "asymmetry": 0.35, "isotope": "137Ba", "quadrupole_coupling_size_MHz": 42.9, "highest_NQR_line_MHz": 21.9}, "Np": {"Vzz_1e21_V_per_m2": null}, "S1": {"Vzz_1e21_V_per_m2": 9.39, "asymmetry": 0.11, "Vzz_axis": "towards a neighbouring Ag", "isotope": "33S", "quadrupole_coupling_size_MHz": 15.8, "highest_NQR_line_MHz": 7.89}, "S2": {"Vzz_1e21_V_per_m2": -3.38, "asymmetry": 0.91, "Vzz_axis": "towards a neighbouring Np", "isotope": "33S", "quadrupole_coupling_size_MHz": 5.67, "highest_NQR_line_MHz": 3.2}, "S3": {"Vzz_1e21_V_per_m2": 1.96, "asymmetry": 0.81, "Vzz_axis": "towards a neighbouring Ag", "isotope": "33S", "quadrupole_coupling_size_MHz": 3.29, "highest_NQR_line_MHz": 1.81}}}, "structure": {"cell": {"a": 13.854, "b": 4.179, "c": 9.883, "beta": 118.88}, "sites": [["Ag", "4i", 0.422, 0, 0.6811], ["Ba", "4i", 0.1672, 0, 0.7224], ["Np", "2a", 0, 0, 0], ["S", "2d", 0, 0.5, 0.5], ["S", "4i", 0.1663, 0, 0.2896], ["S", "4i", 0.3911, 0, 0.0565]], "relaxed_in": "r²SCAN+rVV10", "starting_structure": "a guess, made by putting other elements into another crystal's structure, and relaxing or resizing it with learned potentials"}, "ground_state": {"method": "r²SCAN+rVV10", "program": "dft", "energy_above_hull_meV_per_atom": 0, "magnetic_order": "ferromagnetic", "kind_of_order_is_decided_in_this_method": false}, "notes_on_the_results": {"notes": ["In 10²¹ V/m², Vzz comes out as +18.5 (asymmetry 0.77) at Np. That isn't given as a value, since the f shell may be partly filled, and this calculation can't be relied on for which of its orbitals are filled.", "By Löwdin's projections, S1's p orbital along the axis of Vzz holds 1.57 electrons, and the two across it 1.66 each on average; S2's p orbital along the axis of Vzz holds 1.57 electrons, and the two across it 1.58 each on average; S3's p orbital along the axis of Vzz holds 1.58 electrons, and the two across it 1.56 each on average. These counts move charge from anions to cations, so they compare only between sites with like neighbours, and to about 0.03 electron. In our tests an imbalance of under 0.2 electron followed the gradient poorly.", "Where the asymmetry is near 1, Vzz's sign and axis say little.", "The remaining notes are on the crystal's structure and ground state.", "The magnetic order is undecided, since the lowest states are too close to rank with confidence.", "The magnetic order is in doubt, since the runs that ranked the orders may have filled the orbitals differently."]}, "run_times": {"this_property": ["r²SCAN+rVV10 single point with electric field gradients (10 atoms, 144 k-points, spin-polarised): 42 s on 16 vCPUs (AMD EPYC).", "r²SCAN+rVV10 single point (10 atoms, 144 k-points, spin-polarised): 50 s on 16 vCPUs (Intel Xeon).", "Together these used 25 vCPU-minutes."]}}